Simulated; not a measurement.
{"formula": "Tl3NiCl6", "space_group": "P2_1/c", "property": "orbital make-up of the electronic states", "method": {"name": "r²SCAN+U+rVV10 (U = 2.4 eV on Ni), with Löwdin's projections of the states", "program": "our DFT code", "known_error": "In our tests on eleven compounds of Cr to Ni, VASP's U, which acts on other orbitals than our DFT code's, gave the d states 1 to 9 points more of the valence edge, in one made the lowest empty state another band's, and moved the d states' centre up by up to 0.4 eV and the anion's p down by up to 0.6 in the five where those were compared, while another choice of orbitals often changes a share by 10 to 60% of itself."}, "notes": ["Our DFT code projects the states on free atoms' orbitals, made orthogonal by Löwdin's method, and our own script averages over energy, so counts and shares are approximate.", "A shell's centre is the mean energy of the middle 80% of its filled states, over all its element's atoms, and its marks are the means around their 10% and 90% points. Its count includes its share of the bonds, so a formally empty shell has one too.", "Energies are from the Fermi level, and states are counted down to −12 eV, or −17 for Tl 6s, Tl 6p and Cl 3p. A shell may have gaps between its marks, so its centre is a mean and needn't be a level. Weight in a distant band can pull a mark far out, and the centre too.", "The U lowers the filled states of the shell that it acts on and raises the empty ones, so these figures depend on its size.", "Densities of states are of both spins, and are converged to about 5%, except beside narrow peaks and in dips. Those at the Fermi level are averaged over about 0.1 eV, so beside a steep edge they take in its tail.", "The rest of the states lies in shells that aren't named, such as most elements' outer s, or in no orbital, as between the atoms. Most metals' empty p shells aren't projected on, so their neighbours' counts and shares take in part of that weight.", "These states are calculated without spin–orbit coupling, which would split Tl 6p.", "The remaining notes are on the crystal's structure and ground state.", "r²SCAN+U+rVV10 can choose the wrong magnetic order, or give one to a crystal that really has none."], "caution": "The crystal's structure or ground state is in some doubt; see the notes after the results.", "values": {"filled_shells": {"Tl 6s": {"electrons_per_atom": 1.8, "centre_eV": -3.78, "lower_mark_eV": -6.2, "upper_mark_eV": -0.8}, "Tl 6p": {"electrons_per_atom": 0.8, "centre_eV": null, "lower_mark_eV": null, "upper_mark_eV": -2.0}, "Ni 3d": {"electrons_per_atom": 8.3, "centre_eV": -3.8, "lower_mark_eV": -5.6, "upper_mark_eV": -2.0}, "Cl 3p": {"electrons_per_atom": 5.5, "centre_eV": -2.68, "lower_mark_eV": -4.9, "upper_mark_eV": -1.4}}, "states_at_the_fermi_level_per_eV_per_atom": 0.13, "mean_states_per_eV_per_atom_in_ranges_from_the_fermi_level": {"−1.5 to 0 eV": 0.38, "−0.3 to 0 eV": 0.29, "0 to 0.3 eV": 0.065, "0 to 1.5 eV": 0.067}, "shares_at_the_fermi_level_percent": {"Cl 3p": 48, "Tl 6s": 39, "Ni 3d": 6, "Tl 6p": 1, "the rest": 6}, "states_at_the_fermi_level_per_eV_per_atom_of_its_element": {"Tl 6s": 0.17, "Tl 6p": 0.002, "Ni 3d": 0.086, "Cl 3p": 0.11}}, "structure": {"cell": {"a": 7.057, "b": 7.228, "c": 12.408, "beta": 124.72}, "sites": [["Tl", "2a", 0, 0, 0], ["Tl", "4e", 0.2647, 0.0539, 0.7513], ["Ni", "2d", 0.5, 0, 0.5], ["Cl", "4e", 0.2092, 0.0026, 0.2685], ["Cl", "4e", 0.254, 0.687, 0.0299], ["Cl", "4e", 0.3418, 0.2262, 0.0285]], "relaxed_in": "r²SCAN+U+rVV10 (U = 2.4 eV on Ni)", "starting_structure": "a calculated one from the Alexandria database"}, "ground_state": {"method": "r²SCAN+U+rVV10", "program": "our DFT code", "energy_above_hull_meV_per_atom": 67, "magnetic_order": "ferromagnetic"}, "notes_on_the_results": {"notes": ["Part of Tl 6p lies far down, among the s bands, which pull its lower mark down to −15.2 eV, and can pull its centre too, which comes out at −6.22 eV, so neither is given as a value.", "Within 1.5 eV of the Fermi level the density of states, per eV and atom and averaged over about 0.1 eV, is highest (1.06) at −1.15 eV. Within 1.5 eV of the Fermi level it is lowest (0.000) at the upper end of that range.", "The remaining notes are on the crystal's structure and ground state.", "The electrons with a U may settle in several states, and this is the lowest that a search found in this cell.", "The crystal comes out as a metal with its U, which suits insulators: a U favours moments, and an order of charges or orbitals that would open a gap can be missed."]}, "run_times": {"this_property": ["Our DFT code, r²SCAN+U+rVV10 single point with density of states (20 atoms, 100 k-points, 630-point k-mesh for the density of states, spin-polarised): 5.9 min on 16 vCPUs (Intel Xeon)."]}}